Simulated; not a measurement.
{"formula": "Ba2Zn4AlSi3", "space_group": "P-4m2", "property": "optical response and colour of a metal", "method": {"name": "r²SCAN", "program": "dft", "known_error": "In our tests on 21 metals, its reflectance near 633 nm missed the measured one by 4 percentage points in the median, but by 19 to 28 in copper, TiN and AuAl₂, and in an earlier test by 38 in VN."}, "notes": ["The spectrum is that of independent particles, without local fields or spin–orbit coupling. The free electrons' damping isn't calculated, but taken as 0.1 eV. The transitions between bands are smeared by 0.1 eV, and their lifetimes, which would smooth peaks and dips, are left out.", "A reflectance is a flat surface's at normal incidence, and the colour is that of its mirror reflection in daylight. They and ε are means over polarisations. The film is free-standing and has that mean ε, and the sunlight is AM1.5G. The sphere is far smaller than the wavelength, and a value for a range is a mean over photon energy.", "The lowest plasmon is taken as the first energy at which ε₁ rises through zero with an ε₂ under 2, or under 5 if that zero is sharp. The strongest peak of energy loss can lie far higher. Over 8 eV ε₁ often grazes zero, so the plasmon can be many eV wide, and another zero could have counted. Its energy hasn't been tested against measurement."], "structure": {"cell": {"a": 4.395, "c": 10.774}, "sites": [["Ba", "2g", 0, 0.5, 0.2417], ["Zn", "1a", 0, 0, 0], ["Zn", "1b", 0.5, 0.5, 0], ["Zn", "2g", 0, 0.5, 0.6348], ["Al", "1c", 0.5, 0.5, 0.5], ["Si", "1d", 0, 0, 0.5], ["Si", "2g", 0, 0.5, 0.8731]], "relaxed_in": "r²SCAN", "starting_structure": "a calculated one from the Alexandria database"}, "values": {"unscreened_plasma_energy_of_free_electrons_eV": 3.75, "least_unscreened_plasma_energy_over_polarisations_eV": 1.31, "polarisation_of_plasmon_and_onset": "across c", "lowest_plasmon_eV": 12.4, "interband_onset_eV": null, "reflectance_percent": {"450 nm": 57, "550 nm": 49, "633 nm": 48, "650 nm": 47}, "permittivity_at_633_nm": {"ε1": 10, "ε2": 19}, "interband_ε2": {"0.5 eV": 46, "0.75 eV": 21, "1 eV": 18, "1.25 eV": 14, "1.5 eV": 12, "2 eV": 19, "3 eV": 20, "5 eV": 6.6}, "colour_CIELAB": {"L*": 76, "a*": 1, "b*": -6, "C*": 6}, "sunlight_absorbed_by_an_opaque_piece_percent": 46, "daylight_through_a_10_nm_film_percent": 21, "width_of_hyperbolic_range_eV": 0.0, "absorption_of_a_small_sphere_in_water_um2_per_um3": {"400 to 700 nm": 10, "700 to 1350 nm": 7.1}, "mean_interband_ε2_from_800_to_2500_nm": 19}, "ground_state": {"method": "r²SCAN", "program": "dft", "energy_above_hull_meV_per_atom": 43, "magnetic_order": "none"}, "notes_on_the_results": {"notes": ["The free electrons' plasma energy is 3.75 eV (4.5 across c and 1.3 along c). The plasmon is given for light polarised across c, where the crystal conducts best. That polarisation's ε₁ first rises through zero at 1.46 eV, but with an ε₂ of 12 that is too damped to count as a plasmon. The lowest zero that is sharp, or has little loss, is the plasmon at 12.40 eV.", "Up to 8 eV, the mean ε₂ of the transitions between bands has a local peak of 25 at 2.6 eV. For light polarised across c, the ε₂ of the transitions between bands is already over 1 at 0.3 eV, the lowest energy that is looked at, so no onset is given. A clear window, in which it stays under 1 just above the plasmon, is looked for only where the plasmon lies under 5 eV.", "At 633 nm, depending on the polarisation, it reflects 47% across c and 50% along c, a contrast of 3 points.", "Between 0.5 and 5 eV, a small sphere of it in water absorbs with its most prominent peak at 1.46 eV, where its cross-section for each volume is 9.6 μm² per μm³ and ε is 0.13 + 12i for the polarisation that absorbs most. By 5 eV that cross-section has risen further, to 77. The sphere's plasmon needs ε₁ near −3.5 and a small ε₂.", "From 0.3 eV, the lowest energy that is looked at, to 1.45 eV, ε₁ is negative for one polarisation and positive for another, and that is the widest of several such stretches. But to count as hyperbolic it has to be larger in size than ε₂ in both, and no such range is 0.05 eV wide. Within that stretch it comes nearest at 0.72 eV, where ε is −43 + 26i across c and 17 + 24i along c."]}, "run_times": {"this_property": ["r²SCAN single point with independent-particle optics (10 atoms, 294 k-points, 147-point k-mesh for the optics, 112 bands, k·p interpolation between the k-points): 58 s on 4 vCPUs (AMD EPYC)."]}}